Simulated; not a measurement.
{"molecule": "CuEt", "what": "The cross section and rate for the ionisation of ethylcopper by electrons, with its polarisability, in the gas", "formula": "C2H5Cu", "ligands": {"Et": "ethyl"}, "about": "Each species is calculated as one molecule in vacuum, in its lowest form found. Molecules are chosen to fill series, and some have never been made.", "series": ["The ions of MEt, in the gas", "The ions of CuX, in the gas"], "method": {"structure": "The lowest form found of the neutral, a singlet, from starts that the learned potential OrbMol-v2 proposed. It was relaxed in ωB97X-D3(BJ), in PySCF.", "cross_section": "The binary-encounter-Bethe (BEB) model of Kim and Rudd (Phys. Rev. A 50, 3954), a formula with no fitted constant, on the binding and kinetic energies of Hartree–Fock orbitals from PySCF 2.15.1. Those are in def2-TZVP. The level with the largest share (96%) of the orbital that ωB97X-D3(BJ)'s ion lacks is moved to ωB97M-V's vertical ionisation energy, as is any that lies above that, and the others keep Hartree–Fock's energies, which are often too deep. The rates depend strongly on those levels, so they're rougher than the peak. It's the total over all the ions that a collision gives, but leaves out excitation followed by autoionisation. Orbitals of like energies are listed together. Atoms beyond Ne have that basis uncontracted, and SBKJC core potentials, after Huo and Kim (Chem. Phys. Lett. 319, 576). Ionisation from those cores is left out.", "on_G₀W₀'s_levels": "The same sum, on ωB97X-D3(BJ)'s orbitals in that basis, with their binding energies from PySCF's G₀W₀ (density-fitted, by analytic continuation), and with no level moved. Each estimates a band of the photoelectron spectrum, without spin–orbit coupling, though beyond about 20 eV a real band often breaks up into satellites. Levels that DFT puts deeper than 40 eV only keep DFT's energies, and are marked so. A level's make-up is Löwdin's, in the free atoms' orbitals.", "dipole_and_polarisability": "ωB97M-V without its VV10 term, in PySCF, with all electrons in x2c-TZVPPall and diffuse functions. The polarisability is the electronic part alone, from the dipole in small static fields."}, "checks_against_measurements": ["On 1 measured peak cross section of a transition metal's compound, BEB on Hartree–Fock's levels is off by 0.30 Å² (2.0%), but that is too few to judge. BEB on G₀W₀'s levels is off by 9.7%.", "The rates, and the cross sections away from the peak, aren't checked.", "On 23 measured first photoelectron bands of transition metals' compounds (mostly closed shells), G₀W₀ is off by a mean of 0.25 eV (2.6%) and at most 0.7 eV, which passes the limit of 5% that was set beforehand. Their deeper levels aren't checked.", "On 16 measured polarisabilities (of hydrides, halides, three metallocenes and OsO4), ωB97M-V is off by a mean of 0.31 Å³ (3.6%), which passes the limit of 6% that was set beforehand, as do its trends. It had no case like this one, so this counts as unchecked."], "vertical_ionisation_energy_eV": {"ωB97M-V": 8.28, "PBE0-D3(BJ)": 8.23, "r²SCAN-D4": 8.27, "B2GP-PLYP-D3(BJ)": 8.42, "CCSD(T)": 8.4}, "Hartree–Fock_orbitals_[binding_eV,kinetic_eV,electrons]": [[8.0, 42.0, 2, "moved to the ionisation energy"], [12.1, 78.2, 2], [12.4, 118.2, 2], [12.8, 209.1, 2], [13.2, 254.6, 4], [13.5, 193.0, 2], [13.7, 158.6, 2], [14.8, 47.6, 2], [15.5, 37.5, 2], [21.5, 34.9, 2], [26.5, 34.7, 2], [91.7, 137.2, 6], [140.4, 72.1, 2], [304.3, 436.0, 4]], "BEB_cross_section_Å²": {"10 eV": 0.303, "12 eV": 0.646, "15 eV": 1.44, "20 eV": 3.13, "30 eV": 5.58, "50 eV": 7.87, "70 eV": 8.59, "100 eV": 8.71, "200 eV": 7.6, "500 eV": 4.98, "1000 eV": 3.2}, "its_peak": {"eV": 89, "Å²": 8.73}, "BEB_rate_coefficient_for_Maxwellian_electrons_m³_per_s": {"kT = 2 eV": {"value": 3.6e-16, "with_the_methods'_highest_and_lowest_ionisation_energies": [3.3e-16, 3.7e-16]}, "kT = 3 eV": {"value": 2.2e-15, "with_the_methods'_highest_and_lowest_ionisation_energies": [2.1e-15, 2.3e-15]}, "kT = 5 eV": {"value": 1.2e-14, "with_the_methods'_highest_and_lowest_ionisation_energies": [1.2e-14, 1.2e-14]}, "kT = 10 eV": {"value": 5.9e-14, "with_the_methods'_highest_and_lowest_ionisation_energies": [5.8e-14, 5.9e-14]}}, "on_G₀W₀'s_levels": {"G₀W₀_levels_[binding_eV,kinetic_eV,electrons,make-up]": [[8.2, 70.4, 2, "41% C 2p, 30% Cu 4s"], [9.8, 249.4, 8, "95% Cu 3d"], [10.3, 183.9, 2, "71% Cu 3d, 21% C 2p"], [12.1, 46.7, 2, "47% C 2p, 42% H 1s"], [12.5, 44.9, 2, "72% C 2p"], [14.0, 30.6, 2, "65% C 2p, 28% H 1s"], [14.7, 27.4, 2, "63% C 2p, 31% H 1s"], [19.5, 35.6, 2, "39% C 2s, 37% H 1s"], [23.3, 35.7, 2, "61% C 2s, 30% H 1s"], [78.4, 137.1, 6, "100% Cu 3p", "DFT's"], [122.2, 71.9, 2, "99% Cu 3s", "DFT's"], [278.8, 435.5, 4, "99% C 1s", "DFT's"]], "BEB_cross_section_Å²": {"10 eV": 0.248, "12 eV": 0.774, "15 eV": 1.94, "20 eV": 4.07, "30 eV": 7.1, "50 eV": 9.7, "70 eV": 10.4, "100 eV": 10.5, "200 eV": 9.06, "500 eV": 5.92, "1000 eV": 3.8}, "its_peak": {"eV": 86, "Å²": 10.6}, "BEB_rate_coefficient_for_Maxwellian_electrons_m³_per_s": {"kT = 2 eV": 4.2e-16, "kT = 3 eV": 2.8e-15, "kT = 5 eV": 1.6e-14, "kT = 10 eV": 7.5e-14}, "agreement": "Its first level, at 8.16 eV, is 2% below ωB97M-V's vertical ionisation energy. Its peak is 21% above that on Hartree–Fock's levels, and its rate at kT = 3 eV is 24% above theirs."}, "in_ωB97M-V": {"dipole_moment_D": 1.94, "mean_polarisability_Å³": 8.91}, "atoms_in_ωB97X-D3(BJ)_Å": "Cu 0.000 0.000 0.000; C -2.616 1.259 -0.179; C -1.914 -0.093 -0.036; H -2.374 1.931 0.649; H -2.333 1.768 -1.104; H -3.707 1.141 -0.194; H -2.176 -0.758 -0.866; H -2.217 -0.595 0.888", "run_times": ["ωB97X-D3(BJ) relaxations of a neutral species, with its vibrations, and its single points in four functionals and with spin–orbit coupling, and its ions at that structure, its Hartree–Fock orbitals and its dipole in small fields, in PySCF (8 atoms): 327 s on 4 vCPUs (AMD EPYC).", "ωB97X-D3(BJ) single points of a neutral and its cation, with the neutral's Hartree–Fock orbitals and G0W0 levels, in PySCF (8 atoms): 45 s on 4 vCPUs (Intel Xeon)."]}